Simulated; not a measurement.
{"formula": "Ca4Ga3Si", "space_group": "Pmm2", "property": "plasma frequency and Fermi velocity", "method": {"name": "r²SCAN", "program": "The DFT code and BoltzTraP2 26.3.1", "known_error": "In our tests on 28 metals, its plasma frequencies missed the measured ones by 13% in the median and were mostly too high, most of all in the magnets Fe and FeSn, at 1.7 and 2.6 times the measured."}, "notes": ["BoltzTraP2 interpolated the bands from 448 irreducible k-points. The sums over the Fermi surface are at 300 K, without spin–orbit coupling. The plasma frequency is Drude's, unscreened. All electrons are taken to have one mean free path λ, which isn't calculated. Correlations that make electrons heavier are left out."], "structure": {"cell": {"a": 4.182, "b": 4.443, "c": 11.055}, "sites": [["Ca", "1a", 0, 0, 0], ["Ca", "1b", 0, 0.5, 0.499], ["Ca", "1c", 0.5, 0, 0.279], ["Ca", "1d", 0.5, 0.5, 0.7849], ["Ga", "1a", 0, 0, 0.7055], ["Ga", "1b", 0, 0.5, 0.206], ["Ga", "1c", 0.5, 0, 0.5769], ["Si", "1d", 0.5, 0.5, 0.0727]], "relaxed_in": "r²SCAN", "starting_structure": "a calculated one from the Alexandria database"}, "values": {"plasma_frequency_eV": 2.98, "rms_fermi_velocity_1e5_m_per_s": 4.06, "resistivity_times_mean_free_path_1e-16_ohm_m2": 24.3, "lowest_plasma_frequency_eV": 1.87, "highest_plasma_frequency_eV": 3.78, "resistivity_times_mean_free_path_along_best_axis_1e-16_ohm_m2": 17.4, "resistivity_times_mean_free_path_along_worst_axis_1e-16_ohm_m2": 45.3}, "ground_state": {"method": "r²SCAN", "program": "dft", "energy_above_hull_meV_per_atom": 9, "magnetic_order": "none"}, "notes_on_the_results": {"notes": ["The plasma frequency is 3.78 eV along b, 2.97 along a and 1.87 along c, with a root mean square of 2.98. On their own k-mesh, these sums have 0.53 states per eV and atom at the Fermi level.", "The resistivity times λ is 17.4 × 10⁻¹⁶ Ω m² along b, 22.8 along a and 45.3 along c, with a harmonic mean of 24.3."]}, "run_times": {"this_property": ["r²SCAN single point with band energies (8 atoms, 240 k-points, bands at 72 k-points): 45 s on 4 vCPUs (AMD EPYC).", "r²SCAN single point with band energies, 4 runs (8 atoms, 240 k-points): from 19 s (bands at 189 k-points) to 27 s (bands at 320 k-points) on 16 vCPUs (AMD EPYC), summing to 88 s.", "BoltzTraP2, band interpolation and Boltzmann transport, 3 runs (8 atoms, 5 bands): from 4 s (72 irreducible k-points) to 5 s (448 irreducible k-points) on 4 vCPUs (AMD EPYC), summing to 13 s.", "Together these used 27 vCPU-minutes."]}}